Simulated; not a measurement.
{"subject": "Diffusion of one Pt adatom on Rh(111) under 3% of biaxial compression", "series": ["Adatoms on Rh(111) under 3% of biaxial compression, in which the adatom changes", "Pt adatoms on Rh(111), under strain, in which the biaxial strain changes"], "substrate": "The cell has Rh₆₄ and one adatom, in 10.37 × 10.37 Å at 60°, and is 22.1 Å high. It was cut from the fcc crystal (a = 3.780 Å in PBEsol), with close-packed rows along x, and its lowest 32 atoms are held. The clean slab was relaxed in each semilocal method, also from one random shake, which found nothing lower by over 0.02 eV. No other reconstruction was tried, whatever the real face does.", "method": {"PBEsol": "Plane-wave PAW in the DFT code, with a cutoff of 420 eV (the middle of a smooth one), 3 × 3 k-points centred on Γ, Gaussian smearing of 0.15 eV extrapolated to zero, and a dipole correction. Sites and saddles were run without spin, unless a test of each found a lower magnetic state. Each site and saddle is converged to 0.03 eV/Å on DFT's own forces, and each saddle's DFT curvature along its path is negative or nearly zero, unless a doubt says otherwise. Forces had an SCF tolerance of 1e-6 eV an atom, which is looser than the default. Each energy had the default, and the program's search for lower electronic states. In a magnetic slab that search keeps the order of the slab's moments.", "r²SCAN+rVV10": "Converged in the same way at its own lattice constant (+0.2%), with a cutoff of 570 eV. Its points began at PBEsol's, and it had no search of its own for other sites or paths.", "RPBE": "Converged in the same way at its own lattice constant (+1.9%), with a cutoff of 420 eV. Its points began at PBEsol's, and it had no search of its own for other sites or paths.", "search": "The learned potential PET-MAD-S v1.6.0, corrected to this case's 9 PBEsol points, proposed the structures. From 6 unlike places it found 2 sites and traced 2 paths between sites, and 4 exchanges with one surface atom, of which DFT followed the lowest if it came within about 0.6 eV of the hops. Every energy here is DFT's, but which sites a saddle joins, and the stability of each point in other directions, rest on that corrected potential. An exchange that DFT didn't follow can still end far below the adatom's lowest site.", "left_out": "The energies have no zero-point or thermal part, and no spin–orbit coupling. The cell is neutral, and the surface has no defects but those named."}, "known_errors": ["No measurement on a strained, capped, alloyed or partly covered metal was compared. Against 87 measured barriers on flat faces, mostly of metals, r²SCAN+rVV10's median error is 26% (0.08 eV), more often too high than too low, which misses our mark of 20%. Between cases that share an adatom or a substrate and differ by over 0.1 eV, it has the right order in 169 of 186 pairs, with a mean error of 47% of the mean difference. The measurements have errors too, and those of different laboratories sometimes differ severalfold. On the 67 that all three have, the median errors are 25% in r²SCAN+rVV10, 26% in PBEsol and 19% in RPBE.", "Against 26 measured adsorption energies of metal atoms, nearly all on metals, r²SCAN+rVV10's median error is 26% (0.53 eV; always guessing the measured median gives 15%), and it binds too strongly in 21. That misses our mark of 10%.", "A harder search from other starts, begun on another potential, was made for 24 random cases of this sort. It changed none of 31 barriers by over 0.03 eV, and 2 more had a value in only one of the searches. Rearranged structures are only met by chance, and it met one over 0.1 eV below the usual search's lowest in 1 of those cases. In one its lowest site was 1.6 eV (20%) higher.", "In 15 random cases on flat metals, two more layers with a finer k-mesh and more vacuum changed barriers by a mean of 0.01 eV (2% of their mean size) and at most 0.03 eV, and adsorption energies by a mean of 0.04 eV (1% or less of their mean size) and at most 0.14 eV. In 1 case the larger cell gave no barrier. In one more the two cells' lowest sites were unlike structures, 2.8 eV apart.", "In 11 random cases on flat metals, a wider cell changed barriers by a mean of 0.01 eV (3% of their mean size) and at most 0.07 eV, and adsorption energies by a mean of 0.04 eV (1% of their mean size) and at most 0.11 eV. In one more the two cells' lowest sites were unlike structures, 1.1 eV apart."], "meanings": "An adsorption energy is from the clean slab and the free atom, and is negative where the atom binds. A barrier for hopping is the highest saddle on the lowest route that was found from the adatom's lowest site to a copy of it, less that site's energy. A structure counts as rearranged, and not as a site, if an atom of the slab has left its place, or if the adatom lies over 2 Å below where it would touch the slab from above (by covalent radii).", "doubts": ["Some of these results are doubtful; see the notes after them."], "energies_eV": {"barrier for hopping, in the easiest direction": {"PBEsol": 0.188, "r²SCAN+rVV10": 0.194, "RPBE": 0.171}, "adsorption energy": {"PBEsol": -5.158, "r²SCAN+rVV10": -4.947, "RPBE": -4.023}}, "agreement_between_methods": ["The barrier for hopping spans 0.023 eV among these 3 methods, or 12% of their mean size.", "The adsorption energy spans 1.135 eV among these 3 methods, or 24% of their mean size.", "They agree on the sign of each energy that more than one of them gives."], "rates_per_second": {"about": "At 25, 100, 250 and 400 °C, for crossing one copy of that saddle from the site that its barrier counts from, by transition-state theory with no tunnelling or recrossing. Every method takes PBEsol's prefactors, which treat the adatom alone, on a held slab, as a quantum harmonic oscillator. The prefactors haven't been checked against measurements, and an error of 0.1 eV in a barrier changes a rate 49-fold at 25 °C and 5.6-fold at 400 °C.", "hopping, in the easiest direction": {"prefactor": "1.5e12, 1.5e12, 1.5e12, 1.5e12 (from vibrations of 1.9, 1.9 and 4.6 THz at the site, and 2.4 and 4.6 THz across the saddle)", "note": "The barrier is under 3 kT from 400 °C in RPBE. The motion is then no longer by separate hops, and the rate is only a scale.", "PBEsol": "1.0e9, 4.4e9, 2.4e10, 6.0e10", "r²SCAN+rVV10": "8.1e8, 3.7e9, 2.1e10, 5.4e10", "RPBE": "2.0e9, 7.5e9, 3.5e10, 8.0e10", "fastest_over_slowest": "2.4, 2, 1.7, 1.5"}}, "routes_in_PBEsol": {"barrier for hopping, in the easiest direction": "Routes of this height span the whole plane. On the corrected potential one of them has 2 moves, of 1.5 and 1.5 Å, and advances by (1.3, 2.2) Å."}, "sites_and_saddles_in_PBEsol": {"lowest site": {"place": "an fcc hollow (above no atom of the second layer)", "nearest_neighbours_A": "1 Rh at 2.52, 2 Rh at 2.53", "height_over_the_clean_slab's_outermost_atom_A": 2.04, "most_displaced_atom_of_the_slab": "Rh, by 0.04 Å", "adatom's_Bader_charge_e": -0.19, "adatom's_Hirshfeld_moment_muB": 0.0, "change_in_the_work_function_eV": -0.35, "atoms_around_the_adatom_A": "Pt 0.00 0.00 0.00; Rh 0.00 1.52 -2.02; Rh 1.32 -0.76 -2.02; Rh -1.32 -0.76 -2.02; Rh 2.60 1.50 -2.03; Rh -2.60 1.50 -2.03; Rh 0.00 -3.00 -2.03"}, "saddle of the hop": {"energy_over_the_lowest_site_eV": 0.188, "place": "a bridge", "nearest_neighbours_A": "2 Rh at 2.47, 1 Rh at 2.91", "height_over_the_clean_slab's_outermost_atom_A": 2.03, "most_displaced_atom_of_the_slab": "Rh, by 0.10 Å", "adatom's_Bader_charge_e": -0.2, "adatom's_Hirshfeld_moment_muB": 0.0, "change_in_the_work_function_eV": -0.32, "adatom's_rough_share_of_the_motion_along_the_path": 0.96, "atoms_around_the_adatom_A": "Pt 0.00 0.00 0.00; Rh 1.34 0.05 -2.07; Rh -1.35 0.05 -2.07; Rh 0.00 -2.16 -1.94; Rh 0.00 2.28 -1.95; Rh 2.60 -2.20 -2.03; Rh -2.60 -2.20 -2.03; Rh 2.60 2.31 -2.03; Rh -2.60 2.31 -2.03"}, "other site 1": {"energy_over_the_lowest_site_eV": 0.073, "place": "an hcp hollow (above an atom of the second layer)", "nearest_neighbours_A": "3 Rh at 2.53", "height_over_the_clean_slab's_outermost_atom_A": 2.04, "most_displaced_atom_of_the_slab": "Rh, by 0.03 Å", "adatom's_Bader_charge_e": -0.19, "adatom's_Hirshfeld_moment_muB": 0.0, "change_in_the_work_function_eV": -0.35, "atoms_around_the_adatom_A": "Pt 0.00 0.00 0.00; Rh -1.31 0.76 -2.02; Rh 0.00 -1.52 -2.02; Rh 1.32 0.76 -2.02; Rh -2.60 -1.50 -2.04; Rh 2.60 -1.50 -2.04; Rh 0.00 3.00 -2.04"}}, "clean_surface": {"work_function_eV": {"PBEsol": 5.37, "r²SCAN+rVV10": 5.32, "RPBE": 5.04}, "top_layer's_d_band_centre_from_the_Fermi_level_eV": {"PBEsol": {"Rh": -2.06}}, "largest_Hirshfeld_moment_of_an_atom_muB": {"PBEsol": 0.0, "r²SCAN+rVV10": 0.25, "RPBE": 0.0}}, "free_atom": {"moment_muB": {"PBEsol": 2.0, "r²SCAN+rVV10": 2.0, "RPBE": 2.0}, "has_fractional_occupations_in": ["PBEsol"]}, "notes_on_the_results": {"doubts": ["The clean slab is magnetic in r²SCAN+rVV10 (up to 0.25 μB on an atom), but not in PBEsol and RPBE. That magnetism may be an error of the functional, which its values then carry."]}, "run_times": ["r²SCAN+rVV10 relaxation of a bulk metal in the DFT code (1 atoms): 9 s on 8 vCPUs (AMD EPYC).", "r²SCAN+rVV10 relaxation of a clean slab (64 atoms): 1,235 s on 16 vCPUs (AMD EPYC).", "PBEsol relaxation of a bulk metal in the DFT code (1 atoms): 8 s on 8 vCPUs (AMD EPYC).", "PBEsol relaxation of a clean slab, 2 runs (64 atoms): 168 to 600 s each on 16 vCPUs (Intel Xeon).", "search for sites and paths on the learned potential PET-MAD-S v1.6.0 (65 atoms): 302 s on 8 vCPUs (Intel Xeon).", "PBEsol single points that steer the search in the DFT code, 2 runs (65 atoms): 14 to 16 s each on one H100.", "search for sites and paths on the learned potential PET-MAD-S v1.6.0, corrected to the DFT points so far, 3 runs (65 atoms): 65 to 274 s each on 8 vCPUs (AMD EPYC, Intel Xeon).", "PBEsol points that settle a minimum, and its search for lower states, in the DFT code, 2 runs (65 atoms): 26 to 30 s each on one H100.", "PBEsol points that settle a saddle, and its search for lower states, in the DFT code (65 atoms): 57 s on one H100.", "PBEsol single point of a clean slab, with the search for lower states, in the DFT code (64 atoms): 318 s on 16 vCPUs (AMD EPYC).", "PBEsol states of a free atom in the DFT code (1 atoms): 16 s on 8 vCPUs (AMD EPYC).", "PBEsol single points for the adatom's vibrations in the DFT code, 2 runs (65 atoms): 22 to 25 s each on one H100.", "r²SCAN+rVV10 single point of a clean slab, with the search for lower states, in the DFT code (64 atoms): 542 s on 16 vCPUs (AMD EPYC).", "r²SCAN+rVV10 states of a free atom in the DFT code (1 atoms): 323 s on 8 vCPUs (AMD EPYC).", "r²SCAN+rVV10 points that settle a minimum, and its search for lower states, in the DFT code, 2 runs (65 atoms): 52 to 57 s each on one H100.", "r²SCAN+rVV10 points that settle a saddle, and its search for lower states, in the DFT code (65 atoms): 66 s on one H100.", "RPBE relaxation of a bulk metal in the DFT code (1 atoms): 8 s on 8 vCPUs (AMD EPYC).", "RPBE relaxation of a clean slab, 2 runs (64 atoms): 70 to 372 s each on 16 vCPUs (AMD EPYC, Intel Xeon).", "RPBE single point of a clean slab, with the search for lower states, in the DFT code (64 atoms): 419 s on 16 vCPUs (Intel Xeon).", "RPBE states of a free atom in the DFT code (1 atoms): 24 s on 8 vCPUs (AMD EPYC).", "RPBE points that settle a minimum, and its search for lower states, in the DFT code, 2 runs (65 atoms): 33 to 34 s each on one H100.", "RPBE points that settle a saddle, and its search for lower states, in the DFT code (65 atoms): 34 s on one H100."]}